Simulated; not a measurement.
{"formula": "Y2ScP2", "space_group": "P4/mbm", "property": "Bader charges", "method": {"name": "r²SCAN, with Bader's analysis of the density", "program": "our DFT code", "known_error": "In our tests on over 100 crystals, our DFT code's and VASP's mean charges of an element differed by 0.01 e in the median, and by about 0.3 e at most, in perchlorates, where our DFT code's match a calculation with all the electrons."}, "notes": ["A Bader charge is not an oxidation state: in a salt it's usually smaller, and in an alloy it also counts how the atoms share the space.", "Our own script averages the atoms' charges, and gives any maximum of the density on a bond between two like atoms of a non-metal or metalloid to those atoms.", "Electrons between the atoms, as in an electride, count as an atom's unless the density has a maximum there."], "caution": "The crystal's structure or ground state is in some doubt; see the notes after the results.", "values": {"mean_charges_e": {"Y": 1.59, "Sc": 0.83, "P": -2.01}, "mean_basin_volumes_Å3": {"Y": 16.0, "Sc": 18.4, "P": 27.8}}, "structure": {"cell": {"a": 7.371, "c": 3.9}, "sites": [["Y", "4g", 0.1552, 0.6552, 0], ["Sc", "2b", 0, 0, 0.5], ["P", "4h", 0.3445, 0.8445, 0.5]], "relaxed_in": "r²SCAN", "starting_structure": "a calculated one from the Alexandria database"}, "ground_state": {"method": "r²SCAN", "program": "our DFT code", "energy_above_hull_meV_per_atom": 71, "magnetic_order": "none", "kind_of_order_is_decided_in_this_method": false}, "notes_on_the_results": {"notes": ["The remaining notes are on the crystal's structure and ground state.", "The magnetic order is undecided, since the lowest states are too close to rank with confidence."]}, "run_times": {"this_property": ["Our DFT code, r²SCAN single point with Bader charges (10 atoms, 400 k-points): 21 s on 4 vCPUs (AMD EPYC)."]}}